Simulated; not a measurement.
{"fragment": "F2", "formula": "F2", "face": "Ir(111)", "about": "Part of a network of reactions for the thermal atomic layer deposition of Ir on itself. The slab was cut from the crystal at rev-vdW-DF2's lattice (a = 3.859 Å), and is 11.1 Å thick, with its lowest 67% of atoms held. In rev-vdW-DF2's tests of this slab with Cl, CO and an adatom, a finer k-mesh than the energies' moved an energy of adsorption by up to 0.02 eV (1.0%), a wider cell (where the site was the same) by 0.05 eV (2.3%), and more held layers by 0.06 eV (2.9%), where the percentages are of those energies' mean size.", "method": "Plane-wave PAW DFT. rev-vdW-DF2 made the structures and vibrations, from starts that learned potentials proposed, and r²SCAN+rVV10, optB88-vdW and RPBE are single points on those structures. optB88-vdW is close kin to rev-vdW-DF2, so their agreement shows little, and RPBE has no dispersion, so it binds large fragments too weakly. A star marks what is adsorbed. Each fragment is alone in its cell on a clean face, where a film that grows is crowded and rough. Energies are electronic, with no zero-point energy unless they say so. The slab is Ir96, with its lowest 64 atoms held, in a cell of 1.03 nm² by 30 Å, with a dipole correction. Its k-mesh is 2×2 shifted for structures and 3×3 shifted for energies, which are extrapolated from a Gaussian smearing of 0.2 eV. Each energy had a search for lower electronic states. rev-vdW-DF2's also tested for a magnet, and the other methods have spin only where it found one. Free molecules and solids were relaxed in rev-vdW-DF2 too, in cells and meshes of their own, and each method has one cutoff for them and the slab. Atoms count as bonded within 1.22 times the sum of their covalent radii plus 0.1 Å, and hollows of different stacking aren't told apart. Wavenumbers are with the slab held still, so by the reduced mass the stretch of a bond to one of its atoms is too low, by up to about half where that atom is much the lighter.", "search": "The learned potential PET-MAD relaxed 40 starts, which were made by docking it at random sites. Another learned potential relaxed 48 more starts. DFT relaxed 4 of the proposed structures.", "known_errors": ["Against 9 binding energies of H, O and small molecules on Ru, Rh and Ir, derived from measurements, the mean absolute error was 0.33 eV (29% of the mean size) in rev-vdW-DF2, 0.49 (43%) in r²SCAN+rVV10, 0.33 (29%) in optB88-vdW and 0.29 (25%) in RPBE. In rev-vdW-DF2, all of them were too strong. RPBE's error is mostly that of NH₃ and two alkanes, which it binds too weakly or not at all. In rev-vdW-DF2, 7 differences between them of over 0.2 eV (0.61 on average) were 25% off, and 100% had the right sign. So rev-vdW-DF2 missed our pass mark (0.2 eV and 25%, with differences under 50% off and 85% right in sign). Trends between faces are barely tested. No measured case had a halogen, a precursor or a large ligand, or was on Mo or a compound.", "A random 75 early fragments were searched again, about three times as hard and from another seed. In rev-vdW-DF2 that found a state over 0.1 eV lower (3% of a mean formation energy) in 6 of them, by at most 0.8 eV. The larger ones among them had had about 50 to 65 starts on PET-MAD, where later ones have 112."], "first_starts_that_became_something_else_on_PET-MAD": {"2 F*": 40}, "outcome": "No minimum was found in which it stays whole. In rev-vdW-DF2 the lowest of its starts relaxed to 2 F*.", "run_times": ["a search for a fragment's poses with the learned potential PET-MAD (98 atoms): 140 s on 16 vCPUs (AMD EPYC).", "relaxations with a learned potential, and not DFT (98 atoms): 7 s on one shared H100.", "rev-vdW-DF2 relaxation of a slab, 5 runs (96 to 98 atoms): 58 to 418 s each on 16 vCPUs (AMD EPYC).", "rev-vdW-DF2 single point on a slab, with a search for lower electronic states, 2 runs (96 atoms): 37 to 456 s each on 16 vCPUs (AMD EPYC).", "r²SCAN+rVV10 single point on a slab, with a search for lower electronic states (96 atoms): 276 s on 16 vCPUs (AMD EPYC).", "optB88-vdW single point on a slab, with a search for lower electronic states (96 atoms): 70 s on 16 vCPUs (AMD EPYC).", "RPBE single point on a slab, with a search for lower electronic states (96 atoms): 52 s on 16 vCPUs (AMD EPYC)."]}